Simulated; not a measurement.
{"formula": "La3Ni4Ga2", "space_group": "C2/m", "property": "relaxed structure and formation energy", "method": {"name": "r²SCAN", "program": "dft", "known_error": "On alloys and other crystals with few anions or none in our tests, it missed measured formation enthalpies by 0.05 eV per atom and volumes by 1.5% on average."}, "notes": ["A learned potential took the relaxation's first steps, and DFT finished it. No distortion of lower symmetry was looked for, except any that an order of spins or orbitals brings, so the crystal may be unstable against one.", "The hull is built from a list of measured and predicted phases of these elements, in the same method. Most of those were relaxed by a learned potential and then loosely by DFT, which in a few left the potential's cell as it was.", "In our tests the cohesive energies of 22 transition metals missed by 0.4 eV per atom on average, and a compound carries its elements' errors in proportion.", "The states at the Fermi level are averaged over about 0.1 eV.", "A label such as La1 counts that element's sites, in the structure's order.", "The formation energy is relative to double hcp La, ferromagnetic fcc Ni and α-Ga.", "Our list of phases has no other structure of this formula, so none was compared."], "structure": {"cell": {"a": 10.28, "b": 4.215, "c": 8.213, "beta": 98.59}, "sites": [["La", "2a", 0, 0, 0], ["La", "4i", 0.3769, 0, 0.6195], ["Ni", "4i", 0.0852, 0, 0.6408], ["Ni", "4i", 0.2566, 0, 0.9124], ["Ga", "4i", 0.3236, 0, 0.2106]], "relaxed_in": "r²SCAN", "before_relaxation": {"source": "a calculated one from the Materials Project", "space_group": "C2/m", "cell": {"a": 10.241, "b": 4.212, "c": 8.242, "beta": 98.93}, "sites": [["La", "2a", 0, 0, 0], ["La", "4i", 0.3768, 0, 0.6201], ["Ni", "4i", 0.0852, 0, 0.6396], ["Ni", "4i", 0.2571, 0, 0.9132], ["Ga", "4i", 0.3224, 0, 0.2113]]}}, "values": {"formation_energy_eV_per_atom": -0.484, "energy_above_hull_meV_per_atom": 18, "cohesive_energy_eV_per_atom": 4.49, "band_gap_eV": 0.0, "states_at_fermi_level_per_eV_per_atom": 0.78, "unenhanced_sommerfeld_coefficient_mJ_per_K2_per_mol_of_atoms": 1.85, "density_g_per_cm3": 7.46, "volume_Å3_per_atom": 19.55, "magnetic_order": "none", "dimensions_of_bonding": 3, "is_polar": false, "nearest_neighbours_Å": {"Ni–Ga": 2.43, "La–Ni": 2.84}, "neighbours": {"La1": "8 Ni (2 at 2.84, 2 at 3.20 and 4 at 3.27 Å, the nearest two 180° apart), 6 Ga (4 at 3.41 and 2 at 3.51 Å) and 4 La at 3.82 Å", "La2": "6 Ni at 2.86 to 3.07 Å, 4 Ga (1 at 3.18, 1 at 3.32 and 2 at 3.39 Å) and 5 La (1 at 3.43, 2 at 3.68 and 2 at 3.82 Å)", "Ni1": "2 Ga at 2.54 Å, 2 Ni at 2.63 and 2.69 Å and 6 La at 2.99 to 3.20 Å", "Ni2": "3 Ga (2 at 2.43 and 1 at 2.44 Å), 3 Ni (2 at 2.57 and 1 at 2.63 Å) and 4 La (1 at 2.84, 1 at 2.86 and 2 at 3.27 Å)", "Ga": "5 Ni (2 at 2.43, 1 at 2.44 and 2 at 2.54 Å) and 7 La at 3.18 to 3.51 Å [icosahedron]"}, "lowest_mixture_of_other_formulas": [{"formula": "LaNiGa", "space_group": "P2_1/c", "share_of_atoms": 0.667, "formation_energy_eV_per_atom": -0.615, "structure_is_from": "the Materials Project"}, {"formula": "La7Ni16", "space_group": "I-42m", "share_of_atoms": 0.284, "formation_energy_eV_per_atom": -0.278, "structure_is_from": "the Materials Project"}, {"formula": "LaNi", "space_group": "Cmcm", "share_of_atoms": 0.049, "formation_energy_eV_per_atom": -0.264, "structure_is_from": "the Materials Project"}], "energy_above_that_mixture_meV_per_atom": 18}, "measured": ["Measured: volume 19.89 Å³/atom (diffraction)."], "notes_on_the_results": {"notes": ["The relaxed crystal is itself among the listed phases, one from the Materials Project, and the Materials Project or the COD lists a sample in its space group.", "No lower state came from starting with parallel or opposed spins."]}, "run_times": {"relaxation_and_ground_state": ["r²SCAN single point, 5 runs (9 atoms): from 10 s (200 k-points, light settings) to 46 s (60 k-points, spin-polarised) on 4 vCPUs, summing to 96 s.", "r²SCAN single point, 9 runs: from 17 s (9 atoms, 200 k-points, spin-polarised, light settings) to 2.0 min (18 atoms, 120 k-points, spin-polarised, light settings) on 16 vCPUs, summing to 8.2 min.", "r²SCAN relaxation (9 atoms, 225 k-points, 7 steps): 78 s on 16 vCPUs (Intel Xeon).", "r²SCAN single point with band energies (9 atoms, 288 k-points, bands at 348 k-points): 33 s on 16 vCPUs (Intel Xeon).", "Together these used 2.8 vCPU-hours."]}}